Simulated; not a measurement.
{"formula": "ZnInGaO4", "space_group": "R3m", "property": "thermal expansion", "method": {"name": "the quasi-harmonic approximation to first order (Grüneisen's relation), by finite displacements in r²SCAN", "program": "The DFT code for the forces and stresses, with our own scripts for the phonons and their sums", "known_error": "In our test of r²SCAN on 31 insulators without moments, mostly simple and all bonded in three dimensions, the mean coefficient near 300 K was typically 9% from the measured one, and nine in ten were within 20%, while the seven whose axes were compared, all uniaxial, were typically 1 × 10⁻⁶/K off along an axis and 4 at worst, which a crystal that expands more may exceed."}, "notes": ["The phonons are frozen waves at 2 special wavevectors, in supercells of up to 28 atoms, with the crystal pulled and pushed by up to 0.8%.", "The modes and the stiffness are kept as at 0 K, so above 300 K a real crystal's coefficient usually rises further than these do.", "The full quasi-harmonic approximation, which lets the crystal soften as it swells, tends to overshoot in insulators. Here it takes each frequency as a straight line in the strain, which raised its value by 1 to 8% in our test on seven cubic crystals.", "In our test, a finer set of wavevectors typically moved the Grüneisen parameter of a group of modes by under 0.1, but by up to 0.4, and its mean frequency by up to 6%.", "Left out are defects, melting and other changes of phase, and any anharmonicity beyond the modes' shift with strain.", "A mean coefficient is over the directions, and at one temperature unless a range is named. The bulk moduli are Reuss's bound. Those at 0 and 300 K are the static lattice's at those temperatures' volumes, so they have only the softening that comes from swelling. The modes are grouped by frequency, and their Grüneisen parameters are weighted by heat capacity. Those, the thermal pressures and any compliances are at the volume of 0 K with zero-point motion, and the mean coefficient is the thermal pressure over three times the modulus there.", "The remaining notes are on the crystal's structure and ground state.", "The gap of an oxide of Zn, Cd, In or tetravalent Sn in r²SCAN is often half the real one."], "structure": {"cell": {"a": 3.311, "c": 25.763}, "sites": [["Zn", "3a", 0, 0, 0], ["In", "3a", 0, 0, 0.2157], ["Ga", "3a", 0, 0, 0.4316], ["O", "3a", 0, 0, 0.0978], ["O", "3a", 0, 0, 0.3553], ["O", "3a", 0, 0, 0.5074], ["O", "3a", 0, 0, 0.9235]], "relaxed_in": "r²SCAN", "starting_structure": "a calculated one from the Materials Project"}, "values": {"mean_linear_expansion_at_300_K_1e-6_per_K": 6.0, "expansion_by_axis_at_300_K_1e-6_per_K": {"a": 6.8, "b": 6.8, "c": 4.3}, "thermal_pressure_by_axis_at_300_K_MPa_per_K": {"a": 3.3, "b": 3.3, "c": 2.9}, "compliances_at_0_K_per_TPa": {"S11 + S12": 3.55, "S13": -1.7, "S33": 5.37}, "mean_linear_expansion_by_temperature_1e-6_per_K": {"100 K": 1.5, "200 K": 4.4, "300 K": 6.0, "400 K": 6.8, "500 K": 7.3, "700 K": 7.7, "1000 K": 7.9, "1300 K": 8.0}, "mean_linear_expansion_from_300_to_1000_K_1e-6_per_K": 7.4, "fully_quasi_harmonic_expansion_at_300_K_1e-6_per_K": 6.1, "mean_gruneisen_parameter_at_300_K": 1.14, "mean_frequency_by_third_of_the_modes_cm-1": {"lowest": 148, "middle": 337, "highest": 544}, "gruneisen_parameter_by_third_of_the_modes": {"lowest": 0.6, "middle": 1.5, "highest": 1.6}, "part_of_mean_expansion_by_third_of_the_modes_1e-6_per_K": {"lowest": 1.2, "middle": 2.7, "highest": 2.1}, "thermal_pressure_at_300_K_MPa_per_K": 3.2, "zero_point_swelling_percent_of_volume": 0.71, "volume_at_300_K_Å3_per_atom": 11.76, "density_at_300_K_g_per_cm3": 6.33, "static_bulk_modulus_GPa": 181, "bulk_modulus_at_0_K_GPa": 176, "bulk_modulus_at_300_K_GPa": 174, "heat_capacity_at_constant_pressure_at_300_K_J_per_K_mol_atoms": 19.6, "specific_heat_at_300_K_J_per_g_K": 0.438}, "measured": ["Measured on InGaZnO4 (R-3m): density 6.1 g/cm³ (single crystal, epitaxial film, X-ray reflectivity).", "Measured on InGaZnO4 (amorphous): density 5.9 g/cm³ (film, X-ray reflectivity)."], "ground_state": {"method": "r²SCAN", "program": "dft", "energy_above_hull_meV_per_atom": 22, "magnetic_order": "none"}, "notes_on_the_results": {"notes": ["The wavevectors were chosen by the learned potentials PET-OMAD and PET-MAD, which give 6.5 and 6.0 × 10⁻⁶/K for the mean coefficient, on structures that the potentials relaxed and DFT didn't. In our tests such a set typically missed a denser one's mean coefficient by 1%, and one time in ten by 4%, and an axis by three times as much.", "Modes with a negative Grüneisen parameter cancel 3% of what the rest adds to the mean coefficient.", "In DFT the crystal passes our test of stability at the wavevectors that give these numbers, near the volume that zero-point motion gives it. It is stable throughout the zone in the learned potentials PET-OMAD, PET-MAD and PET-OMat, on structures that the potentials relaxed and DFT didn't.", "A separate calculation of its harmonic spectrum, by frozen waves, found no imaginary mode at its own wavevectors."]}, "run_times": {"this_property": ["The learned potential PET-OMAD, relaxation, and quasi-harmonic phonons in supercells (7-atom unit cell): 1.9 min on 4 vCPUs (AMD EPYC).", "The learned potential PET-MAD, relaxation, and quasi-harmonic phonons in supercells (7-atom unit cell): 2.6 min on 4 vCPUs (AMD EPYC).", "The learned potential PET-OMat, relaxation, and quasi-harmonic phonons in supercells (7-atom unit cell): 1.9 min on 4 vCPUs (AMD EPYC).", "r²SCAN single point, 22 runs (7 atoms, 338 k-points): 9 to 22 s each on 4 vCPUs (AMD EPYC), summing to 4.4 min.", "r²SCAN single point, 100 runs (28 atoms): from 15 s to 96 s (both of those: 84 k-points) on 16 vCPUs, summing to 49 min.", "Together these used 14 vCPU-hours."]}}